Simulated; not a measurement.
{"material": "amorphous Al₂Zn₂O₅ on monolayer MoS₂", "family": "amorphous insulators on monolayer channels", "design": {"channel": "MoS2", "host": "Zn", "guest": "Al", "share": 0.5, "nitrogen": 0}, "what": "one periodic stack of amorphous Al₂Zn₂O₅ and monolayer MoS₂, with two interfaces", "formula": "Al32Mo12Zn32H8O84S24", "method": "A stack is periodic, with one perfect trigonal prismatic sheet of 12 formula units between the two faces of a film of the insulator. The film was melted and quenched alone by the learned potential PET-MAD, with every mass set to 25 u, and four hydrogens on each face, which extra anions balance (two H₂O in an oxide). Restraints kept it within 21 Å, the anions apart, and each hydrogen on an anion near its face. That potential, with D3's dispersion, laid the sheet on the film and set the stack's height. Then r²SCAN+rVV10 relaxed its atoms for up to about eight steps at Γ, and r²SCAN at one other k-point lined up the sheet and the film's middle by the potentials at their atoms. The insulator's edges are medians over 6 cells of the glass alone, which PET-MAD quenched and r²SCAN relaxed. They are from PBE0 with 1/ε∞ of exact exchange, in one snapshot of PET-MAD's zero-point and 300 K vibrations. The sheet is cut from the 2H crystal, as r²SCAN+rVV10 relaxes that. Its edges are the free sheet's in HSE06, each moved as spin–orbit coupling moves r²SCAN's. The code is our DFT code, but for the crystal, the spin–orbit shifts and the glass's ε∞, which are VASP's.", "check_against_measurements": {"summary": "This method failed its check, against 20 barriers for holes by photoemission on MoS₂ and WS₂ of one or more layers. A change of insulator was 1.31 eV off (root mean square), where 0.5 was allowed and predicting no change gives 1.28. The values were 1.0 eV off, and the worst, one each of TiO₂ and ZnO, 2.5 eV. Three changes of channel on silica were 0.95 eV off, against 0.57. Six conduction edges by internal photoemission were from 0.4 eV too low to 1.4 eV too high. These figures are from before hydrogen was tethered to the anions in the melt. The channel's gap, which the barrier for electrons subtracts, is unchecked, as are the density, the permittivity and the bonds.", "properties": {}}, "caveats": ["The barriers rest on the dipoles of the film's faces, which the potential and the assumed amount of hydrogen set, and the standard errors leave that out. The potential feels no long-range field, and nothing keeps a film unpolarised. So a stack's barriers are for the film's middle, between faces whose own can differ by 2 eV. An insulator that is grown on a sheet may meet it quite differently, and its screening of the sheet's gap isn't included.", "A stack has a gap if r²SCAN gives it over 0.3 eV at its one k-point. The others are averaged in, and the mean is unsound if they are the majority.", "By our own rule, a cell is partly crystallised if its cations' strongest Bragg peak is over half a perfect crystal's. Glassy ones have 0.15 to 0.4 of it, and some lie between.", "The hybrid's gaps of these glasses can miss those of real films by about 2 eV either way. Silica's is 9.9 eV against a measured 8.9 (Afanas'ev and Stesmans, 2000).", "The quick quench leaves defects in some films, such as molecules of water, or silicon with under four anions."], "against_photoemission": "This very pair wasn't compared. In the check's Al₂O₃ on monolayer MoS₂, the insulator's conduction edge over the channel's valence edge is 0.31 eV above one group's measured value, and the barrier for holes is 0.61 eV below one group's measured value. In the check's Al₂O₃ on multilayer MoS₂, the barrier for holes is within 0.1 eV of the median of 2 series of measurements (whose values span 0.0 eV). In the check's Al₀.₅₇Hf₀.₄₃O₁.₇₂ on multilayer MoS₂, the barrier for holes is 0.18 eV below one group's measured value. In the check's Al₀.₇₁Hf₀.₂₉O₁.₆₅ on multilayer MoS₂, the barrier for holes is 0.25 eV below one group's measured value. In the check's ZnO on multilayer MoS₂, the barrier for holes is 2.50 eV below one group's measured value. This design may miss by another amount.", "this_stack": {"electron_barrier_ev": 1.296, "hole_barrier_ev": 1.918, "r2scan_gap_at_one_k_point_ev": 1.869}, "mean_of_all_stacks": {"electron_barrier_ev": 1.487, "hole_barrier_ev": 1.724, "percent_with_a_gap": 100.0}, "partly_crystallised": false, "strongest_bragg_peak_of_the_cations": 0.144, "closest_pair_across_without_hydrogen": {"atoms": "S–O", "angstrom": 2.88}, "hydrogens_on_no_anion": 0, "oxygens_with_two_or_more_hydrogens": 0, "quench_ps": 15.3, "structure_from_learned_potential": {"lattice_angstrom": [[11.0, 0.0, 0.0], [-5.5, 9.526, 0.0], [0.0, 0.0, 27.22]], "sites_fractional": [["Mo", 0.1804, 0.6686, 0.0653], ["S", 0.8456, 0.3339, 0.0074], ["S", 0.8445, 0.3336, 0.121], ["Mo", 0.3467, 0.0017, 0.0653], ["S", 0.0149, 0.6692, 0.0073], ["S", 0.0124, 0.671, 0.1206], ["Mo", 0.1804, 0.1692, 0.0646], ["S", 0.8451, 0.8351, 0.0079], ["S", 0.8474, 0.8351, 0.122], ["Mo", 0.3471, 0.501, 0.0654], ["S", 0.0129, 0.1673, 0.0078], ["S", 0.0142, 0.1693, 0.1221], ["Mo", 0.5133, 0.8335, 0.0668], ["S", 0.1809, 0.5022, 0.0081], ["S", 0.1789, 0.5008, 0.122], ["Mo", 0.5127, 0.3353, 0.0648], ["S", 0.1817, 0.0032, 0.0074], ["S", 0.1794, 0.0031, 0.1216], ["Mo", 0.6795, 0.6678, 0.0654], ["S", 0.3469, 0.336, 0.0078], ["S", 0.3465, 0.3347, 0.1221], ["Mo", 0.8479, 0.0018, 0.0655], ["S", 0.5129, 0.6685, 0.0089], ["S", 0.5133, 0.6662, 0.1232], ["Mo", 0.6785, 0.1676, 0.0649], ["S", 0.3491, 0.8342, 0.0096], ["S", 0.3455, 0.835, 0.1233], ["Mo", 0.8456, 0.5016, 0.0642], ["S", 0.5122, 0.1675, 0.0077], ["S", 0.5132, 0.1693, 0.1223], ["Mo", 0.0137, 0.837, 0.0639], ["S", 0.679, 0.5022, 0.0077], ["S", 0.6804, 0.5014, 0.122], ["Mo", 0.0128, 0.3339, 0.0645], ["S", 0.6798, 0.9998, 0.0097], ["S", 0.6814, 0.0034, 0.1229], ["O", 0.8299, 0.9107, 0.5595], ["Zn", 0.3916, 0.7548, 0.4977], ["Zn", 0.7997, 0.5266, 0.5048], ["Zn", 0.8591, 0.3493, 0.248], ["Zn", 0.6929, 0.1025, 0.3056], ["O", 0.8753, 0.6777, 0.3995], ["O", 0.9912, 0.3438, 0.2913], ["O", 0.6332, 0.3529, 0.5244], ["Al", 0.1841, 0.7947, 0.6846], ["O", 0.4771, 0.1472, 0.8643], ["Zn", 0.3773, 0.8033, 0.2762], ["O", 0.5827, 0.2977, 0.7644], ["Zn", 0.9337, 0.2003, 0.6853], ["O", 0.1473, 0.8649, 0.23], ["O", 0.7641, 0.2197, 0.698], ["Zn", 0.0677, 0.8206, 0.4221], ["Al", 0.7178, 0.8034, 0.4949], ["Al", 0.4989, 0.3688, 0.3761], ["Al", 0.4958, 0.3803, 0.74], ["O", 0.1226, 0.3128, 0.8039], ["O", 0.6324, 0.7875, 0.7163], ["Zn", 0.6017, 0.9688, 0.4403], ["O", 0.5859, 0.1469, 0.3564], ["O", 0.4273, 0.266, 0.3242], ["O", 0.8572, 0.4983, 0.7531], ["O", 0.9928, 0.6851, 0.308], ["Al", 0.5668, 0.8163, 0.3455], ["O", 0.6194, 0.0042, 0.8979], ["O", 0.2814, 0.9109, 0.6331], ["O", 0.1084, 0.4065, 0.5284], ["O", 0.1434, 0.0733, 0.3211], ["O", 0.0464, 0.9994, 0.4215], ["O", 0.1017, 0.1672, 0.5347], ["Zn", 0.1343, 0.7797, 0.883], ["O", 0.1533, 0.863, 0.488], ["O", 0.995, 0.2941, 0.4296], ["Al", 0.4214, 0.9954, 0.3627], ["Zn", 0.6904, 0.0165, 0.8287], ["O", 0.3748, 0.0397, 0.7668], ["Al", 0.1667, 0.4809, 0.6413], ["Zn", 0.4687, 0.5225, 0.2995], ["O", 0.5958, 0.5388, 0.3534], ["O", 0.2465, 0.4043, 0.6052], ["O", 0.2974, 0.8835, 0.9154], ["Al", 0.9615, 0.3114, 0.569], ["Al", 0.6145, 0.6459, 0.6774], ["O", 0.5953, 0.6564, 0.6127], ["Al", 0.2265, 0.351, 0.5436], ["O", 0.2981, 0.6095, 0.4462], ["Al", 0.936, 0.5618, 0.6214], ["O", 0.9911, 0.6988, 0.5777], ["Al", 0.9841, 0.0625, 0.5822], ["O", 0.0029, 0.6531, 0.6776], ["Al", 0.315, 0.8624, 0.7845], ["Al", 0.6066, 0.3272, 0.5909], ["O", 0.3539, 0.3337, 0.414], ["O", 0.3955, 0.4067, 0.7847], ["O", 0.176, 0.1102, 0.7916], ["O", 0.6398, 0.515, 0.7067], ["O", 0.4704, 0.9697, 0.4908], ["O", 0.1328, 0.6867, 0.3925], ["Zn", 0.8931, 0.0064, 0.3842], ["O", 0.73, 0.8308, 0.3605], ["Zn", 0.4196, 0.5251, 0.4442], ["O", 0.271, 0.3762, 0.283], ["O", 0.4746, 0.873, 0.388], ["Al", 0.9708, 0.3215, 0.3615], ["O", 0.7547, 0.4719, 0.6152], ["Zn", 0.6379, 0.0935, 0.6503], ["Al", 0.2571, 0.2768, 0.8211], ["O", 0.5582, 0.7677, 0.5252], ["O", 0.7421, 0.6626, 0.5225], ["Zn", 0.9965, 0.1185, 0.786], ["O", 0.6736, 0.2218, 0.2569], ["O", 0.5625, 0.4711, 0.2487], ["O", 0.3188, 0.0161, 0.4086], ["O", 0.9372, 0.1764, 0.6115], ["O", 0.8125, 0.9603, 0.8048], ["O", 0.3298, 0.1352, 0.4998], ["Zn", 0.2891, 0.0867, 0.6181], ["O", 0.7076, 0.1769, 0.446], ["O", 0.9401, 0.6586, 0.8727], ["O", 0.1517, 0.4693, 0.3584], ["Al", 0.6983, 0.2766, 0.3975], ["O", 0.4322, 0.2811, 0.6059], ["O", 0.3179, 0.9161, 0.312], ["O", 0.2296, 0.6214, 0.2614], ["Zn", 0.9518, 0.665, 0.8], ["O", 0.9599, 0.5079, 0.2076], ["O", 0.8342, 0.2112, 0.5261], ["O", 0.3481, 0.2399, 0.7055], ["Al", 0.0996, 0.7174, 0.5285], ["Al", 0.96, 0.6001, 0.3644], ["O", 0.3049, 0.7833, 0.7279], ["O", 0.5749, 0.9022, 0.2909], ["Zn", 0.4748, 0.3159, 0.4802], ["O", 0.3116, 0.2541, 0.8788], ["Zn", 0.0844, 0.4739, 0.4657], ["O", 0.3353, 0.1731, 0.2344], ["Zn", 0.3607, 0.3688, 0.6505], ["Al", 0.1734, 0.4614, 0.2927], ["O", 0.466, 0.9259, 0.8233], ["O", 0.526, 0.8936, 0.6281], ["Zn", 0.1288, 0.893, 0.3026], ["O", 0.7827, 0.9774, 0.4612], ["Al", 0.7166, 0.6795, 0.3891], ["Zn", 0.5371, 0.5735, 0.5506], ["O", 0.9215, 0.0273, 0.716], ["O", 0.8594, 0.7487, 0.7581], ["Al", 0.7937, 0.8683, 0.7496], ["Al", 0.3475, 0.8121, 0.6065], ["Zn", 0.4307, 0.7293, 0.6997], ["O", 0.4126, 0.6494, 0.3422], ["O", 0.8197, 0.7385, 0.6636], ["O", 0.417, 0.5394, 0.6915], ["O", 0.9877, 0.5698, 0.4915], ["O", 0.1535, 0.7666, 0.8122], ["O", 0.6072, 0.3563, 0.4205], ["O", 0.6239, 0.6804, 0.4426], ["O", 0.8646, 0.4094, 0.3719], ["O", 0.2605, 0.6648, 0.6455], ["Al", 0.7527, 0.3138, 0.7507], ["Zn", 0.1326, 0.0697, 0.4847], ["Al", 0.8582, 0.1699, 0.4663], ["Al", 0.2541, 0.0813, 0.7409], ["O", 0.2664, 0.7457, 0.5489], ["O", 0.3905, 0.4325, 0.512], ["Zn", 0.9918, 0.922, 0.6768], ["O", 0.8453, 0.1367, 0.355], ["O", 0.0894, 0.0233, 0.6184], ["O", 0.1097, 0.3785, 0.6946], ["O", 0.0047, 0.4498, 0.6111], ["Zn", 0.2419, 0.4161, 0.7453], ["O", 0.6049, 0.1672, 0.5928], ["Al", 0.2683, 0.6387, 0.3831], ["Al", 0.5275, 0.1457, 0.8014], ["Zn", 0.2263, 0.1347, 0.3875], ["O", 0.7053, 0.1835, 0.7986], ["Zn", 0.8239, 0.727, 0.5907], ["Al", 0.3305, 0.9939, 0.4729], ["Zn", 0.6322, 0.1598, 0.5222], ["Al", 0.8355, 0.6196, 0.712], ["Al", 0.4498, 0.9775, 0.8845], ["Zn", 0.0784, 0.666, 0.2487], ["Zn", 0.5417, 0.2822, 0.2608], ["Zn", 0.6452, 0.8506, 0.5912], ["Al", 0.2737, 0.2172, 0.2881], ["O", 0.1471, 0.9232, 0.7107], ["H", 0.538, 0.4784, 0.2153], ["H", 0.0251, 0.4936, 0.1881], ["H", 0.2953, 0.0737, 0.227], ["H", 0.0821, 0.8683, 0.2072], ["H", 0.3374, 0.3202, 0.9052], ["H", 0.6717, 0.0302, 0.9281], ["H", 0.8682, 0.6581, 0.8927], ["H", 0.4151, 0.1861, 0.8736]]}, "structure_after_r2scan": {"lattice_angstrom": [[11.0, 0.0, 0.0], [-5.5, 9.526, 0.0], [0.0, 0.0, 27.22]], "sites_fractional": [["Mo", 0.2678, 0.689, 0.0606], ["S", 0.934, 0.3552, 0.0033], ["S", 0.9344, 0.3547, 0.1174], ["Mo", 0.4337, 0.0219, 0.0609], ["S", 0.101, 0.689, 0.0032], ["S", 0.1014, 0.6895, 0.1176], ["Mo", 0.2675, 0.1889, 0.0611], ["S", 0.9348, 0.8564, 0.0033], ["S", 0.9345, 0.8553, 0.118], ["Mo", 0.4343, 0.5226, 0.0607], ["S", 0.1013, 0.1887, 0.0034], ["S", 0.1014, 0.1894, 0.1185], ["Mo", 0.601, 0.8556, 0.0615], ["S", 0.2678, 0.5224, 0.0032], ["S", 0.2676, 0.5222, 0.1181], ["Mo", 0.6007, 0.3558, 0.0601], ["S", 0.268, 0.0233, 0.0034], ["S", 0.2675, 0.0222, 0.1182], ["Mo", 0.7673, 0.689, 0.0604], ["S", 0.4333, 0.3555, 0.0032], ["S", 0.4351, 0.3561, 0.1181], ["Mo", 0.935, 0.023, 0.061], ["S", 0.6006, 0.6898, 0.0034], ["S", 0.6011, 0.6882, 0.1184], ["Mo", 0.7669, 0.1885, 0.0608], ["S", 0.4352, 0.8553, 0.0041], ["S", 0.4334, 0.8553, 0.1187], ["Mo", 0.9337, 0.5225, 0.0604], ["S", 0.6002, 0.188, 0.0032], ["S", 0.6006, 0.1897, 0.1181], ["Mo", 0.1017, 0.8562, 0.0605], ["S", 0.7676, 0.5228, 0.0027], ["S", 0.7658, 0.522, 0.1173], ["Mo", 0.1015, 0.3554, 0.0606], ["S", 0.7678, 0.0218, 0.004], ["S", 0.7681, 0.0229, 0.1186], ["O", 0.8108, 0.9059, 0.5618], ["Zn", 0.3708, 0.7479, 0.4986], ["Zn", 0.7797, 0.522, 0.5064], ["Zn", 0.8309, 0.3542, 0.2501], ["Zn", 0.6729, 0.0979, 0.3051], ["O", 0.8521, 0.6714, 0.3999], ["O", 0.9642, 0.3431, 0.2907], ["O", 0.6132, 0.3476, 0.5257], ["Al", 0.1664, 0.7873, 0.6855], ["O", 0.4577, 0.1356, 0.8671], ["Zn", 0.3551, 0.7965, 0.2775], ["O", 0.5661, 0.2941, 0.7674], ["Zn", 0.9155, 0.1951, 0.6867], ["O", 0.1247, 0.8641, 0.2296], ["O", 0.7449, 0.214, 0.7001], ["Zn", 0.0428, 0.8116, 0.4239], ["Al", 0.6955, 0.7977, 0.4958], ["Al", 0.4744, 0.3629, 0.3779], ["Al", 0.4789, 0.3751, 0.7416], ["O", 0.1043, 0.3067, 0.8045], ["O", 0.6149, 0.7814, 0.7175], ["Zn", 0.5819, 0.9637, 0.4416], ["O", 0.5654, 0.1453, 0.3557], ["O", 0.3984, 0.26, 0.326], ["O", 0.8408, 0.4943, 0.7555], ["O", 0.9722, 0.6821, 0.3083], ["Al", 0.5456, 0.8124, 0.3459], ["O", 0.6079, 0.0006, 0.8998], ["O", 0.2624, 0.9062, 0.634], ["O", 0.0885, 0.4002, 0.5292], ["O", 0.1173, 0.0666, 0.322], ["O", 0.025, 0.9924, 0.4223], ["O", 0.0816, 0.1617, 0.5361], ["Zn", 0.1212, 0.7712, 0.8851], ["O", 0.1329, 0.8563, 0.4886], ["O", 0.973, 0.2888, 0.4298], ["Al", 0.4023, 0.9924, 0.3633], ["Zn", 0.6711, 0.008, 0.8287], ["O", 0.3596, 0.0346, 0.7693], ["Al", 0.1468, 0.4765, 0.6427], ["Zn", 0.442, 0.5149, 0.301], ["O", 0.5694, 0.5329, 0.3551], ["O", 0.2263, 0.4, 0.6065], ["O", 0.2857, 0.8649, 0.9185], ["Al", 0.9415, 0.3061, 0.5698], ["Al", 0.597, 0.6397, 0.6786], ["O", 0.5782, 0.6518, 0.6139], ["Al", 0.2069, 0.3456, 0.5449], ["O", 0.2769, 0.6047, 0.4463], ["Al", 0.9164, 0.5562, 0.6225], ["O", 0.9702, 0.6928, 0.5787], ["Al", 0.965, 0.0577, 0.5841], ["O", 0.9841, 0.6469, 0.6788], ["Al", 0.2995, 0.8566, 0.7859], ["Al", 0.5859, 0.3216, 0.5921], ["O", 0.3298, 0.3271, 0.4157], ["O", 0.3779, 0.4023, 0.7857], ["O", 0.1597, 0.1048, 0.7929], ["O", 0.6223, 0.5093, 0.7084], ["O", 0.4497, 0.9641, 0.4915], ["O", 0.1099, 0.6801, 0.3926], ["Zn", 0.8751, 0.0013, 0.383], ["O", 0.7077, 0.8253, 0.3615], ["Zn", 0.3972, 0.5188, 0.4457], ["O", 0.2443, 0.3705, 0.2829], ["O", 0.4584, 0.8728, 0.3883], ["Al", 0.9481, 0.3163, 0.3617], ["O", 0.7352, 0.465, 0.6164], ["Zn", 0.6194, 0.0904, 0.6517], ["Al", 0.2396, 0.272, 0.8218], ["O", 0.5374, 0.7624, 0.5269], ["O", 0.7227, 0.6588, 0.5232], ["Zn", 0.9792, 0.1124, 0.7868], ["O", 0.6478, 0.2142, 0.2566], ["O", 0.5393, 0.4627, 0.2521], ["O", 0.3002, 0.0124, 0.4094], ["O", 0.9164, 0.1714, 0.6126], ["O", 0.7957, 0.9543, 0.806], ["O", 0.3078, 0.1289, 0.5007], ["Zn", 0.2714, 0.0821, 0.6192], ["O", 0.6871, 0.1715, 0.4458], ["O", 0.9257, 0.6585, 0.8751], ["O", 0.1285, 0.4626, 0.3577], ["Al", 0.6763, 0.2722, 0.398], ["O", 0.412, 0.2773, 0.6069], ["O", 0.2978, 0.9123, 0.3126], ["O", 0.2048, 0.617, 0.2604], ["Zn", 0.937, 0.6652, 0.8019], ["O", 0.911, 0.5157, 0.2098], ["O", 0.813, 0.2087, 0.5268], ["O", 0.3328, 0.2334, 0.7072], ["Al", 0.0794, 0.7113, 0.5295], ["Al", 0.9375, 0.5955, 0.3645], ["O", 0.2893, 0.7795, 0.729], ["O", 0.554, 0.8971, 0.2909], ["Zn", 0.454, 0.31, 0.482], ["O", 0.2959, 0.2505, 0.8798], ["Zn", 0.0629, 0.4674, 0.4666], ["O", 0.3102, 0.1669, 0.2357], ["Zn", 0.3389, 0.3619, 0.6522], ["Al", 0.1469, 0.4563, 0.2917], ["O", 0.4495, 0.9154, 0.8251], ["O", 0.5069, 0.8881, 0.6301], ["Zn", 0.1085, 0.8886, 0.3031], ["O", 0.7614, 0.9721, 0.463], ["Al", 0.6932, 0.6737, 0.3903], ["Zn", 0.5168, 0.5685, 0.5522], ["O", 0.9044, 0.0221, 0.7172], ["O", 0.8429, 0.7439, 0.7597], ["Al", 0.7764, 0.8627, 0.7507], ["Al", 0.3289, 0.8079, 0.6075], ["Zn", 0.416, 0.7276, 0.6999], ["O", 0.3887, 0.6467, 0.342], ["O", 0.8016, 0.7325, 0.6652], ["O", 0.3989, 0.5349, 0.6926], ["O", 0.9673, 0.5644, 0.4924], ["O", 0.1392, 0.7634, 0.8145], ["O", 0.5843, 0.3503, 0.4215], ["O", 0.601, 0.6751, 0.4438], ["O", 0.8424, 0.4046, 0.3723], ["O", 0.2393, 0.6608, 0.6467], ["Al", 0.7356, 0.3095, 0.753], ["Zn", 0.1111, 0.065, 0.4853], ["Al", 0.8371, 0.1651, 0.4671], ["Al", 0.238, 0.0744, 0.7426], ["O", 0.2464, 0.74, 0.5499], ["O", 0.3709, 0.4284, 0.5134], ["Zn", 0.9754, 0.9157, 0.6781], ["O", 0.8273, 0.1316, 0.3539], ["O", 0.0723, 0.0217, 0.6203], ["O", 0.0914, 0.3736, 0.6959], ["O", 0.9857, 0.4448, 0.6119], ["Zn", 0.2257, 0.4124, 0.7461], ["O", 0.5816, 0.16, 0.5942], ["Al", 0.2435, 0.6303, 0.3834], ["Al", 0.5114, 0.1418, 0.8039], ["Zn", 0.2052, 0.1267, 0.388], ["O", 0.688, 0.1783, 0.8008], ["Zn", 0.8042, 0.7221, 0.5919], ["Al", 0.3096, 0.9883, 0.4736], ["Zn", 0.6106, 0.1534, 0.5235], ["Al", 0.8181, 0.6138, 0.7137], ["Al", 0.4352, 0.9665, 0.8864], ["Zn", 0.0568, 0.6644, 0.2479], ["Zn", 0.5138, 0.2705, 0.2637], ["Zn", 0.6268, 0.8467, 0.5928], ["Al", 0.2465, 0.2115, 0.2888], ["O", 0.1307, 0.9164, 0.7124], ["H", 0.5286, 0.4791, 0.218], ["H", 0.9494, 0.4967, 0.1809], ["H", 0.2681, 0.0674, 0.2278], ["H", 0.055, 0.8655, 0.2085], ["H", 0.3415, 0.3282, 0.902], ["H", 0.6703, 0.0618, 0.9247], ["H", 0.8561, 0.6658, 0.8941], ["H", 0.3947, 0.1739, 0.8757]]}, "definitions": "The barrier for holes is the channel's valence edge less the insulator's, and that for electrons is the insulator's conduction edge less the channel's. By our own rule, the glass's valence edge passes over one filled level for every 20 anions, which in oxides usually puts it 0.2 to 0.7 eV under the highest, and with nitrogen can put it further. Its conduction edge passes over up to as many empty levels that are spread over fewer than ten atoms.", "run_times": ["r²SCAN and HSE06 on the channel in our DFT code, 2 runs (3 to 12 atoms): 8 to 30 s each on 16 vCPUs (AMD EPYC, Intel Xeon).", "melt, quench and vibrations of the glass with PET-MAD, 6 runs (135 atoms): 1,698 to 4,208 s each on 4 vCPUs (AMD EPYC, Intel Xeon).", "r²SCAN relaxation of the glass in our DFT code, 6 runs (135 atoms): 118 to 865 s each on 16 vCPUs (AMD EPYC, Intel Xeon).", "levels of the glass in our DFT code, once with HSE06 and twice with dielectric-dependent PBE0, 6 runs (135 atoms): 339 to 530 s each on 16 vCPUs (AMD EPYC).", "melt and quench of the film with PET-MAD, 16 runs (156 atoms): 2,722 to 3,542 s each on 4 vCPUs (AMD EPYC).", "relaxation of the sheet on the film with PET-MAD and D3, 16 runs (192 atoms): 444 to 958 s each on 4 vCPUs (AMD EPYC).", "r²SCAN+rVV10 relaxation of the stack in our DFT code, 16 runs (192 atoms): 67 to 152 s each on 16 vCPUs (AMD EPYC, Intel Xeon)."]}